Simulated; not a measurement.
{"formula": "C13H11ClO3S", "space_group": "P-1", "property": "orbital make-up of the electronic states", "method": {"name": "r²SCAN+rVV10, with Löwdin's projections of the states", "program": "our DFT code", "known_error": "In our tests on 61 crystals, our DFT code and VASP agreed within 0.05 eV on a centre and 1 point on a share nine times in ten, but another choice of orbitals often changes a share by 10 to 60% of itself, and typically moves a centre by 0.1 eV, or by 0.3 for an early metal's d and 0.7 for a metal's p."}, "notes": ["Our DFT code projects the states on free atoms' orbitals, made orthogonal by Löwdin's method, and our own script averages over energy, so counts and shares are approximate.", "A shell's centre is the mean energy of the middle 80% of its filled states, over all its element's atoms, and its marks are the means around their 10% and 90% points. Its count includes its share of the bonds, so a formally empty shell has one too.", "Energies are from the valence-band top, and states are counted down to −12 eV. A shell may have gaps between its marks, so its centre is a mean and needn't be a level. Weight in a distant band can pull a mark far out, and the centre too.", "The shares of the highest filled and the lowest empty state are means over any states that are degenerate with them. Those within 0.3 eV can differ, since a flatter band nearby can outweigh that state.", "The rest of the states lies in shells that aren't named, such as most elements' outer s, or in no orbital, as between the atoms.", "The remaining notes are on the crystal's structure and ground state.", "In a crystal of molecules, the gap in r²SCAN+rVV10 was typically 35 to 45% narrower than by G₀W₀ in our tests."], "caution": "Some of these results are doubtful; see the notes after them.", "structure": {"cell": {"a": 7.328, "b": 8.495, "c": 9.811, "alpha": 93.37, "beta": 97.45, "gamma": 95.63}, "sites": [["C", "2i", 0.0284, 0.2737, 0.0249], ["C", "2i", 0.0195, 0.6252, 0.7475], ["C", "2i", 0.0912, 0.3081, 0.1653], ["C", "2i", 0.15, 0.2018, 0.9323], ["C", "2i", 0.149, 0.6919, 0.027], ["C", "2i", 0.1961, 0.5931, 0.8024], ["C", "2i", 0.1905, 0.8925, 0.4003], ["C", "2i", 0.2122, 0.0393, 0.4739], ["C", "2i", 0.2622, 0.6262, 0.9417], ["C", "2i", 0.2687, 0.7644, 0.4566], ["C", "2i", 0.3108, 0.0593, 0.6053], ["C", "2i", 0.3667, 0.7846, 0.5883], ["C", "2i", 0.3867, 0.9313, 0.663], ["H", "2i", 0.0304, 0.4032, 0.3608], ["H", "2i", 0.1242, 0.072, 0.9238], ["H", "2i", 0.1142, 0.8789, 0.2976], ["H", "2i", 0.1247, 0.2417, 0.8285], ["H", "2i", 0.153, 0.1398, 0.4296], ["H", "2i", 0.2299, 0.2851, 0.2064], ["H", "2i", 0.2, 0.7145, 0.1359], ["H", "2i", 0.2585, 0.6501, 0.3995], ["H", "2i", 0.2961, 0.2323, 0.9712], ["H", "2i", 0.3326, 0.1735, 0.6628], ["H", "2i", 0.3987, 0.5992, 0.9836], ["O", "2i", 0.2241, 0.4319, 0.5742], ["O", "2i", 0.4587, 0.6632, 0.6457], ["O", "2i", 0.4763, 0.4305, 0.7692], ["S", "2i", 0.3377, 0.511, 0.6934], ["Cl", "2i", 0.4882, 0.043, 0.1738]], "relaxed_in": "r²SCAN+rVV10", "starting_structure": "a measured one from the Crystallography Open Database"}, "values": {"filled_shells": {"C 2p": {"electrons_per_atom": 2.8, "centre_eV": -4.45, "lower_mark_eV": -9.1, "upper_mark_eV": -0.7}, "H 1s": {"electrons_per_atom": 0.7, "centre_eV": -5.29, "lower_mark_eV": -9.7, "upper_mark_eV": -2.8}, "O 2p": {"electrons_per_atom": 4.7, "centre_eV": -4.04, "lower_mark_eV": -8.0, "upper_mark_eV": -2.0}, "S 3p": {"electrons_per_atom": 1.5, "centre_eV": -7.3, "lower_mark_eV": -10.5, "upper_mark_eV": -3.8}, "Cl 3p": {"electrons_per_atom": 5.1, "centre_eV": -2.98, "lower_mark_eV": -6.3, "upper_mark_eV": -1.1}}, "shares_within_0.3_eV_of_the_valence_band_top_percent": {"C 2p": 77, "Cl 3p": 17, "O 2p": 4, "the rest": 1}, "shares_within_0.3_eV_of_the_conduction_band_bottom_percent": {"C 2p": 75, "S 3p": 7, "O 2p": 7, "H 1s": 4, "the rest": 7}, "shares_of_the_highest_filled_state_percent": {"C 2p": 87, "O 2p": 6, "Cl 3p": 4, "S 3p": 1, "the rest": 2}, "shares_of_the_lowest_empty_state_percent": {"C 2p": 74, "S 3p": 7, "O 2p": 7, "H 1s": 3, "the rest": 7}}, "ground_state": {"method": "r²SCAN+rVV10", "program": "our DFT code", "energy_above_hull_meV_per_atom": 241, "magnetic_order": "none"}, "notes_on_the_results": {"notes": ["What a shell has below the lowest energy that is counted, as in the 2s bands of N, O and F, is left out, so its count can be short. That limit may run through a band here, so the marks and centres of S 3p may depend on it.", "The remaining notes are on the crystal's structure and ground state.", "Its volume ends 8% smaller than in the measured structure from which it began. The calculation leaves out thermal and zero-point expansion."]}, "run_times": {"this_property": ["Our DFT code, r²SCAN+rVV10 single point with density of states (58 atoms, 36 k-points, 336-point k-mesh for the density of states): 3.9 min on 16 vCPUs (Intel Xeon)."]}}